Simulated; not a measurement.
{"formula": "AsO2", "space_group": "Pc", "property": "relaxed structure and formation energy", "method": {"name": "r²SCAN+rVV10", "program": "dft", "known_error": "On layered crystals in our tests, it missed measured formation enthalpies by 0.08 eV per atom and volumes by 1.9% on average. Its competing phases and elements may have used any of our builds. Put on one zero, their energies agreed within 0.13 meV per atom in nine of ten, but about one magnetic run in fifty ended in another state."}, "notes": ["A learned potential took the relaxation's first steps, and DFT finished it. No distortion of lower symmetry was looked for, except any that an order of spins or orbitals brings, so the crystal may be unstable against one.", "The hull is built from a list of measured and predicted phases of these elements, in the same method. Most of those were relaxed by a learned potential and then loosely by DFT, which in a few left the potential's cell as it was.", "A label such as As1 counts that element's sites, in the structure's order.", "The formation energy is relative to grey As and O₂ molecules.", "The gap in r²SCAN+rVV10 is typically 20 to 30% too narrow, by our tests."], "values": {"formation_energy_eV_per_atom": -1.234, "energy_above_hull_meV_per_atom": 50, "cohesive_energy_eV_per_atom": 4.15, "band_gap_eV": 3.92, "gap_is_direct": false, "least_direct_gap_eV": 4.09, "density_g_per_cm3": 4.27, "volume_Å3_per_atom": 13.87, "magnetic_order": "none", "dimensions_of_bonding": 2, "is_polar": true, "nearest_neighbours_Å": {"As–O": 1.64}, "neighbours": {"As1": "4 O at 1.64 to 1.73 Å [AsO₄ tetrahedron, angles 101 to 117°]", "As2": "3 O (1 at 1.80, 1 at 1.81 and 1 at 1.85 Å) [AsO₃ trigonal pyramid]", "O1": "1 As at 1.64 Å", "O2": "2 As at 1.72 and 1.80 Å (137° apart)", "O3": "2 As at 1.73 and 1.81 Å (126° apart)", "O4": "2 As at 1.69 and 1.85 Å (138° apart)"}, "lowest_mixture_of_other_formulas": [{"formula": "As2O5", "space_group": "P2_12_12_1", "share_of_atoms": 0.583, "formation_energy_eV_per_atom": -1.263, "structure_is_from": "the Materials Project"}, {"formula": "As2O3", "space_group": "P2_1/c", "share_of_atoms": 0.417, "formation_energy_eV_per_atom": -1.299, "structure_is_from": "the Materials Project"}], "energy_above_that_mixture_meV_per_atom": 45}, "measured": ["Measured on As2O4 (phase not stated): formation enthalpy -734.8 kJ/mol, or -1.269 eV/atom (298 K).", "Measured on As2O4 (phase not stated): formation enthalpy -189.7 kcal/mol (298 K).", "Measured on AsO2 (Pnma): volume 13.63 Å³/atom (diffraction)."], "structure": {"cell": {"a": 4.765, "b": 4.883, "c": 8.23, "beta": 119.64}, "sites": [["As", "2a", 0, 0.0832, 0], ["As", "2a", 0.4096, 0.3477, 0.4203], ["O", "2a", 0.0105, 0.3016, 0.8523], ["O", "2a", 0.066, 0.2445, 0.2018], ["O", "2a", 0.2512, 0.1987, 0.5599], ["O", "2a", 0.6165, 0.0284, 0.4163]], "relaxed_in": "r²SCAN+rVV10", "before_relaxation": {"source": "a calculated one from the Alexandria database", "space_group": "Pc", "cell": {"a": 4.868, "b": 5.091, "c": 8.69, "beta": 119.5}, "sites": [["As", "2a", 0, 0.101, 0], ["As", "2a", 0.4021, 0.3181, 0.4141], ["O", "2a", 0.0218, 0.334, 0.8721], ["O", "2a", 0.0567, 0.2208, 0.2041], ["O", "2a", 0.2547, 0.1712, 0.552], ["O", "2a", 0.6161, 0.0119, 0.4064]]}}, "notes_on_the_results": {"notes": ["Through its 4 O, As1 shares corners with 3 As (As–O–As 126 to 138°). Through its 3 O, As2 shares corners with 3 As (As–O–As 126 to 138°).", "The strongest bonds, judged by their lengths, form layers, and the shortest contact between those is As–O at 2.41 Å.", "The crystal lies 50 meV per atom above another structure of this formula, a measured one (COD 9007637) in space group Pnma. That structure has a formation energy of −1.284 eV per atom and 13.4 Å³ per atom, and is listed with 24 atoms in its primitive cell. On its own mesh of k-points, that structure's gap is 4.5 eV in r²SCAN+rVV10.", "No moments survive from a start with parallel spins.", "The band gap is indirect, from the zone-boundary point k = (0, 0.5, 0) to a point near k = (0.5, 0.22, 0). The least direct gap lies at a point near k = (0.48, 0.12, 0.02). Here k is in the reciprocal axes of the conventional cell."]}, "run_times": {"relaxation_and_ground_state": ["The learned potential PET-MAD, first guess at the structure, which DFT may not use (12 atoms): 22 s on 4 vCPUs (AMD EPYC).", "r²SCAN+rVV10 single point (12 atoms, 60 k-points, spin-polarised): 21 s on 4 vCPUs (AMD EPYC).", "r²SCAN+rVV10 relaxation, 2 runs (12 atoms): 11 s (252 k-points, 2 steps) and 13 s (60 k-points, 11 steps) on 16 vCPUs (AMD EPYC).", "r²SCAN+rVV10 single point with band energies, 2 runs (12 atoms, 60 k-points): 9 s (bands at 74 k-points) and 10 s (bands at 137 k-points) on 16 vCPUs (AMD EPYC).", "r²SCAN+rVV10 single point with band energies (12 atoms, 60 k-points, bands at 44 k-points): 17 s on 4 vCPUs (AMD EPYC).", "Together these used 15 vCPU-minutes."]}}